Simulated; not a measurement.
{"formula": "V2O5", "space_group": "C2/m", "property": "band gap under pressure", "method": {"name": "r²SCAN+rVV10, from cells of slightly less and more volume with the shape and atoms relaxed, at 0 K", "program": "dft", "known_error": "In our tests of r²SCAN on nine mostly stiff crystals without moments, the gap's dE/d ln V was on average 1.0 eV from the measured one and its dE/dP 7 meV per GPa, though a soft crystal's error per GPa can be many times that."}, "notes": ["The remaining notes are on the crystal's structure and ground state.", "The gap in r²SCAN+rVV10 is typically 20 to 30% too narrow, by our tests."], "caution": "The crystal's structure or ground state is in some doubt; see the notes after the results.", "structure": {"cell": {"a": 11.509, "b": 3.539, "c": 4.241, "beta": 90.38}, "sites": [["V", "4i", 0.1483, 0, 0.1091], ["O", "2a", 0, 0, 0], ["O", "4i", 0.1467, 0, 0.4811], ["O", "4i", 0.3186, 0, 0.9988]], "relaxed_in": "r²SCAN+rVV10", "starting_structure": "a calculated one from the Alexandria database"}, "values": {"gap_slope_with_pressure_meV_per_GPa": -75.5, "gap_slope_with_log_volume_eV": 3.6, "least_direct_gap_slope_with_log_volume_eV": 2.02, "hydrostatic_bulk_modulus_GPa": 47.7}, "measured": ["Measured on V2O5 (Pmmn): bulk modulus 50 GPa."], "ground_state": {"method": "r²SCAN+rVV10", "program": "dft", "energy_above_hull_meV_per_atom": 15, "band_gap_eV": 1.91, "magnetic_order": "none"}, "notes_on_the_results": {"notes": ["With 2% less and more volume (steps of 0.02 in ln V), and the shape and atoms relaxed, the pressure changes by +1.07 and −0.84 GPa, which is a bulk modulus of 47.7 GPa. Each 1% of volume changes a by −0.10%, b by 0.06% and c by 1.04%, and the angles too.", "The r²SCAN+rVV10 gap changes by −73 meV when squeezed and by +71 meV when stretched, so dE/d ln V is 3.60 eV and dE/dP is −75.5 meV per GPa.", "The least direct gap changes by −38 meV when squeezed and by +42 meV when stretched, so its dE/d ln V is 2.02 eV and its dE/dP is −42.3 meV per GPa.", "The remaining notes are on the crystal's structure and ground state.", "The crystal's relaxation moved far from the starting structure.", "The crystal's relaxation began in space group P-1 with 14 atoms in the primitive cell, and ended within 0.03 Å of the higher symmetry of space group C2/m.", "The crystal lies 15 meV per atom above another structure of this formula, one from our own calculations in space group P4/n."]}, "run_times": {"this_property": ["r²SCAN+rVV10 relaxation in a fixed cell, 7 runs (7 atoms, 480 k-points): from 7 s (1 step) to 13 s (5 steps) on 16 vCPUs (AMD EPYC), summing to 78 s.", "r²SCAN+rVV10 single point with band energies, 3 runs (7 atoms, 120 k-points): from 7 s to 8 s (both of those: bands at 75 k-points) on 4 vCPUs (AMD EPYC), summing to 23 s.", "Together these used 22 vCPU-minutes."]}}